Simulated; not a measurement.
{"formula": "Ti8Se3", "space_group": "C2/m", "property": "Bader charges", "method": {"name": "r²SCAN, with Bader's analysis of the density", "program": "our DFT code", "known_error": "In our tests on over 100 crystals, our DFT code's and VASP's mean charges of an element differed by 0.01 e in the median, and by about 0.3 e at most, in perchlorates, where our DFT code's match a calculation with all the electrons."}, "notes": ["Sites are numbered by element in the order of the structure's list, and are given only where an element's atoms differ by 0.05 e or more.", "A Bader charge is not an oxidation state: in a salt it's usually smaller, and in an alloy it also counts how the atoms share the space.", "Our own script averages the atoms' charges, and gives any maximum of the density on a bond between two like atoms of a non-metal or metalloid to those atoms.", "Electrons between the atoms, as in an electride, count as an atom's unless the density has a maximum there.", "The remaining notes are on the crystal's structure and ground state.", "r²SCAN can give a metal moments that are too large, or that the real one lacks, and can choose the wrong order."], "caution": "The crystal's structure or ground state is in some doubt; see the notes after the results.", "structure": {"cell": {"a": 25.517, "b": 3.438, "c": 19.644, "beta": 122.16}, "sites": [["Ti", "4i", 0.0096, 0, 0.4166], ["Ti", "4i", 0.0122, 0, 0.9252], ["Ti", "4i", 0.0622, 0, 0.7871], ["Ti", "4i", 0.1508, 0, 0.6946], ["Ti", "4i", 0.1659, 0, 0.3471], ["Ti", "4i", 0.202, 0, 0.9637], ["Ti", "4i", 0.2379, 0, 0.5427], ["Ti", "4i", 0.2756, 0, 0.8953], ["Ti", "4i", 0.2911, 0, 0.3712], ["Ti", "4i", 0.3024, 0, 0.7449], ["Ti", "4i", 0.3312, 0, 0.1598], ["Ti", "4i", 0.3732, 0, 0.5674], ["Ti", "4i", 0.4036, 0, 0.0858], ["Ti", "4i", 0.4251, 0, 0.9325], ["Ti", "4i", 0.4344, 0, 0.4465], ["Ti", "4i", 0.4543, 0, 0.783], ["Se", "4i", 0.0541, 0, 0.3241], ["Se", "4i", 0.1076, 0, 0.1844], ["Se", "4i", 0.1304, 0, 0.5352], ["Se", "4i", 0.1332, 0, 0.0311], ["Se", "4i", 0.2583, 0, 0.2204], ["Se", "4i", 0.4289, 0, 0.3091]], "relaxed_in": "r²SCAN", "starting_structure": "a measured one from the Crystallography Open Database"}, "values": {"mean_charges_e": {"Ti": 0.6, "Se": -1.6}, "charges_of_unlike_sites_e": {"Ti1": 0.8, "Ti2": 0.59, "Ti3": 0.7, "Ti4": 0.99, "Ti5": 0.43, "Ti6": 0.31, "Ti7": 0.45, "Ti8": 0.62, "Ti9": 0.5, "Ti10": 0.71, "Ti11": 0.46, "Ti12": 0.76, "Ti13": 0.19, "Ti14": 0.71, "Ti15": 0.57, "Ti16": 0.85, "Se1": -1.5, "Se2": -1.63, "Se3": -1.75, "Se4": -1.59, "Se5": -1.6, "Se6": -1.56}, "mean_basin_volumes_Å3": {"Ti": 14.4, "Se": 22.5}}, "ground_state": {"method": "r²SCAN", "program": "our DFT code", "energy_above_hull_meV_per_atom": 0, "magnetic_order": "antiferromagnetic"}, "notes_on_the_results": {"notes": ["The remaining notes are on the crystal's structure and ground state.", "In its magnetic order, a distortion shifts atoms by up to 0.01 Å, which is averaged out in the structure that is given."]}, "run_times": {"this_property": ["Our DFT code, r²SCAN single point with Bader charges (88 atoms, 72 k-points, spin-polarised): 64 min on 32 vCPUs (AMD EPYC)."]}}